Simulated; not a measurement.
{"formula": "CaRh4Zn8", "space_group": "I4/mmm", "property": "optical response and colour of a metal", "method": {"name": "r²SCAN", "program": "dft", "known_error": "In our tests on 21 metals, its reflectance near 633 nm missed the measured one by 4 percentage points in the median, but by 19 to 28 in copper, TiN and AuAl₂, and in an earlier test by 38 in VN."}, "notes": ["The spectrum is that of independent particles, without local fields or spin–orbit coupling. The free electrons' damping isn't calculated, but taken as 0.1 eV. The transitions between bands are smeared by 0.1 eV, and their lifetimes, which would smooth peaks and dips, are left out.", "A reflectance is a flat surface's at normal incidence, and the colour is that of its mirror reflection in daylight. They and ε are means over polarisations. The film is free-standing and has that mean ε, and the sunlight is AM1.5G. The sphere is far smaller than the wavelength, and a value for a range is a mean over photon energy.", "The lowest plasmon is taken as the first energy at which ε₁ rises through zero with an ε₂ under 2, or under 5 if that zero is sharp. The strongest peak of energy loss can lie far higher. Over 8 eV ε₁ often grazes zero, so the plasmon can be many eV wide, and another zero could have counted. Its energy hasn't been tested against measurement."], "values": {"unscreened_plasma_energy_of_free_electrons_eV": 5.48, "least_unscreened_plasma_energy_over_polarisations_eV": 3.94, "polarisation_of_plasmon_and_onset": "across c", "lowest_plasmon_eV": 13.22, "interband_onset_eV": null, "reflectance_percent": {"450 nm": 43, "550 nm": 47, "633 nm": 54, "650 nm": 55}, "permittivity_at_633_nm": {"ε1": -3.4, "ε2": 10}, "interband_ε2": {"0.5 eV": 48, "0.75 eV": 32, "1 eV": 21, "1.25 eV": 15, "1.5 eV": 11, "2 eV": 10, "3 eV": 10, "5 eV": 6.2}, "plasmonic_quality_−ε1/ε2_at_633_nm": 0.32, "colour_CIELAB": {"L*": 75, "a*": 3, "b*": 5, "C*": 6}, "sunlight_absorbed_by_an_opaque_piece_percent": 37, "daylight_through_a_10_nm_film_percent": 39, "width_of_hyperbolic_range_eV": 0.0, "absorption_of_a_small_sphere_in_water_um2_per_um3": {"400 to 700 nm": 23, "700 to 1350 nm": 5.7}, "mean_interband_ε2_from_800_to_2500_nm": 23}, "structure": {"cell": {"a": 8.466, "c": 5.605}, "sites": [["Ca", "2a", 0, 0, 0], ["Rh", "8f", 0.25, 0.25, 0.25], ["Zn", "8i", 0.3323, 0, 0], ["Zn", "8j", 0.2702, 0.5, 0]], "relaxed_in": "r²SCAN", "starting_structure": "a calculated one from the Alexandria database"}, "ground_state": {"method": "r²SCAN", "program": "dft", "energy_above_hull_meV_per_atom": 37, "magnetic_order": "none"}, "notes_on_the_results": {"notes": ["The free electrons' plasma energy is 5.48 eV (6.1 across c and 3.9 along c). The plasmon is given for light polarised across c, where the crystal conducts best. That polarisation's ε₁ first rises through zero at 6.64 eV, but with an ε₂ of 3.7 that is too damped to count as a plasmon. With such a loss a zero counts only if its width is under a fifth of its energy, and this one's width is 3.20 eV. The lowest zero that is sharp, or has little loss, is the plasmon at 13.22 eV.", "For light polarised across c, the ε₂ of the transitions between bands is already over 1 at 0.3 eV, the lowest energy that is looked at, so no onset is given. A clear window, in which it stays under 1 just above the plasmon, is looked for only where the plasmon lies under 5 eV.", "At 633 nm, by axis, ε is −6.0 + 9.1i across c and 1.8 + 13i along c. Depending on the polarisation, it reflects 58% across c and 44% along c, a contrast of 14 points.", "The absorption of a small sphere of it in water has no strong, clear peak between 0.5 and 5 eV, but rises to 83 μm² per μm³ by 5 eV. The sphere's plasmon needs ε₁ near −3.5 and a small ε₂.", "From 1.74 eV to 4.17 eV, ε₁ is negative for one polarisation and positive for another, and that is the widest of several such stretches. But to count as hyperbolic it has to be larger in size than ε₂ in both, and no such range is 0.05 eV wide. Within that stretch it comes nearest at 2.44 eV, where ε is −2.5 + 9.4i across c and 3.0 + 11i along c."]}, "run_times": {"this_property": ["r²SCAN single point with independent-particle optics (13 atoms, 320 k-points, 80-point k-mesh for the optics, 174 bands, k·p interpolation between the k-points): 85 s on 4 vCPUs (AMD EPYC)."]}}